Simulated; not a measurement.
{"formula": "V3AsTe3", "space_group": "P6_3/m", "property": "band gap and magnetic moments under pressure", "method": {"name": "r²SCAN, from cells of slightly less and more volume with the shape and atoms relaxed, at 0 K", "program": "dft", "known_error": "In our tests of r²SCAN on nine mostly stiff crystals without moments, the gap's dE/d ln V was on average 1.0 eV from the measured one and its dE/dP 7 meV per GPa, though a soft crystal's error per GPa can be many times that, and those tests say nothing of a magnet's slopes."}, "notes": ["The slopes leave out spin–orbit coupling, which can change them.", "The remaining notes are on the crystal's structure and ground state.", "r²SCAN can choose the wrong magnetic order, or give one to a crystal that really has none."], "caution": "The crystal's structure or ground state is in some doubt; see the notes after the results.", "values": {"gap_slope_with_pressure_meV_per_GPa": 33.4, "gap_slope_with_log_volume_eV": -1.42, "least_direct_gap_slope_with_log_volume_eV": -1.84, "log_moment_slope_with_log_volume": 0.9, "hydrostatic_bulk_modulus_GPa": 42.6}, "structure": {"cell": {"a": 10.205, "c": 3.775}, "sites": [["V", "6h", 0.5073, 0.1584, 0.25], ["As", "2c", "1/3", "2/3", 0.25], ["Te", "6h", 0.3436, 0.3097, 0.25]], "relaxed_in": "r²SCAN", "starting_structure": "a calculated one, made by putting other elements into a structure from the Materials Project or the Crystallography Open Database and relaxing it with the learned potential PET-OMat"}, "ground_state": {"method": "r²SCAN", "program": "dft", "energy_above_hull_meV_per_atom": 38, "band_gap_eV": 0.32, "band_gap_with_spin_orbit_eV": 0.22, "magnetic_order": "antiferromagnetic"}, "notes_on_the_results": {"notes": ["With 1% less and more volume (steps of 0.01 in ln V), and the shape and atoms relaxed, in the same magnetic order, the pressure changes by +0.43 and −0.42 GPa, which is a bulk modulus of 42.6 GPa. Each 1% of volume changes a by 0.37% and c by 0.25%.", "The r²SCAN gap changes by +14 meV when squeezed and by −14 meV when stretched, so dE/d ln V is −1.42 eV and dE/dP is 33.4 meV per GPa.", "The least direct gap changes by +18 meV when squeezed and by −19 meV when stretched, so its dE/d ln V is −1.84 eV and its dE/dP is 43.1 meV per GPa.", "The integral of the spin density's size, which is 0.92 μB per atom, changes by −0.91% when squeezed and by +0.89% when stretched, so d ln m/d ln V is 0.90.", "The remaining notes are on the crystal's structure and ground state.", "Without a U, the gap in r²SCAN of a compound with moments on an open d shell can be several times too narrow."]}, "run_times": {"this_property": ["r²SCAN relaxation in a fixed cell, 5 runs (14 atoms, 160 k-points, spin-polarised): from 19 s (1 step) to 57 s (4 steps) on 16 vCPUs (AMD EPYC), summing to 2.9 min.", "r²SCAN single point with band energies, 3 runs (14 atoms, 160 k-points, bands at 32 k-points, spin-polarised): 31 to 36 s each on 16 vCPUs (AMD EPYC), summing to 99 s.", "Together these used 73 vCPU-minutes."]}}